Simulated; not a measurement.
{"defect": "interstitial O", "place": "1.0 Å into the amorphous HfO₂ from interface 1, amorphous In₃GaZn₂O₈ under amorphous HfO₂", "stack": "amorphous HfO₂ on amorphous In₃GaZn₂O₈", "series": ["interstitial O beside site 193 in a stack of amorphous HfO₂ on amorphous InGa₃Zn₂O₈, and in stacks made from the same glass, by the channel's share of In among In and Ga"], "model": "The clean cell has 260 atoms and is 11.0 × 11.0 Å in the plane. It repeats 14 Å of amorphous In₃GaZn₂O₈ and 12 Å of amorphous HfO₂, with no vacuum. The periodic stack has 14 Å of amorphous In₃GaZn₂O₈ and 12 Å of amorphous HfO₂, with two abrupt interfaces and no hydrogen. Both glasses were melted and quenched together, with walls to keep their cations from mixing, on the learned potential NEP89, and then annealed on the learned potential PET-MAD, while a restraint kept the layers from polarising along the normal. This one was chosen from 8 that r²SCAN relaxed, by their energies, gaps, built-in fields and odd coordinations. It was quenched as InGaZnO₄, and In then replaced half of the Ga, evenly in depth and on the sites with more neighbours. r²SCAN aged it by keeping whichever of 812 local disturbances lowered it, and relaxed its atoms and its period at a fixed area. The glass rearranged on that replacement, with atoms moving by up to 2.3 Å, so a site may have other neighbours than in the InGaZnO₄ stack. The disorder of so small a cell leaves a built-in field of about 0.4 V/nm in the amorphous In₃GaZn₂O₈, in r²SCAN. It is one model of many possible local structures.", "method": "Plane-wave PAW DFT in our DFT code, with waves that fade out about a cutoff of 510 eV and end at 561, the one k-point (¼, ¼, ¼) and 0.01 eV of Gaussian smearing. The meta-GGA r²SCAN and the screened hybrid HSE06 each relaxed all the atoms, at a fixed lattice. The learned potential PET-MAD, which knows no charge, relaxed 76 starts near this site and proposed 26 forms. Rough neutral single points, and then the relaxed states' orbitals, suggested which charges could be stable with the Fermi level between about -0.4 and 3.9 eV on HSE06's scale below. No charge past ±4 was tried, nor past ±2 in a cell that differs from the clean one only by an O atom or an added H. r²SCAN relaxed the likeliest forms, and some that were built by rule, with the charge +2, +1, 0, −1 or −2. In each charge that it held, it also relaxed any new form among the lowest two that another learned potential found from those forms and 32 or more distortions. That search had two rounds, whose starts and forms are counted together, repeats included. The second had more and other distortions, and handed up to twice as many forms to r²SCAN. HSE06 relaxed the lowest of them and further starts, with the charge +2, +1, 0, −1 or −2. Each charge's lowest state was then solved again, in every functional, with a free spin and a search for lower electronic states. A charge counts only if it stays at the defect. Its periodic images are removed by this study's own solution of Komsa and Pasquarello's model, with a Gaussian charge and a fitted dipole between layers of calculated permittivity, lined up at the far atoms. As a check, HSE06 relaxed each state again in a cell of twice the area, without that search. A layer's band edges are calculated apart, in the same functional on a k-mesh, and lined up by the potential at its inner atoms. They are the bulk material's, and lack a thin layer's confinement, though a monolayer's are those of the lone sheet. A crystal's have r²SCAN's shift from spin–orbit coupling, which nothing else has, and a glass's lie in the tails of its bands. No energy has vibrations or temperature.", "known_errors": "Against 10 measured levels of dangling bonds at Si and SiC under SiO₂, HSE06 was 0.58 eV off on average (28% of the gap). That failed our check, as it did no better between like cases than predicting no change. On Si its +1/0 levels were on average 0.31 eV too low (28%), and its 0/−1 levels 0.13 eV too high (12%). On SiC those of a C adatom over a second-layer C, which may not be the measured centre, were 2.01 eV too high (62%). Against 46 measured levels of main-group defects in bulk crystals, placed in the middle of such stacks' channels, HSE06 gave a value for 43, and was 0.13 eV off on average (7% of the gap). That missed our marks, but beat predicting no change between like cases. Against 24 measured levels of transition metals placed likewise, HSE06 was 0.18 eV off on average (13% of the gap). That passed our check. Against 9 measured levels in insulators, which are less surely assigned, HSE06 gave a value for 7, and was 0.54 eV off on average (8% of the insulator's calculated gap), mostly too low. That missed our marks, but beat predicting no change between like cases. Against 36 measured valence offsets at insulators, HSE06 was 0.73 eV off on average (36% of their size), mostly too low. That missed our marks, but beat predicting no change between like cases. HSE06's isotropic hyperfine couplings were a median of 22% from 9 measured ones. That missed our marks, but beat predicting no change between like cases. A 4×4 k-mesh moved r²SCAN's formation energies of seven defects by up to 0.03 eV (about 1%) in a stack on Si that is 12 Å wide, and a Si vacancy's by 0.18 eV (about 5%) in one of 11 Å. The search for forms had one round unless the method says two, and it can miss a lower one, above all in a glass. After one round, a harder search put some charge over 0.1 eV lower in r²SCAN in 18 of 70 random defects, by 0.55 eV on average (19% of those formation energies) and up to 1.3. After two, a third round did so in 8 of 50 others, by 0.47 eV on average (23% of those formation energies) and up to 1.0. A state with fewer than two unpaired electrons had our DFT code's light search for lower electronic states, and its standard one lowered none of 180 such states. In 139 defects, VASP's r²SCAN levels on the same structures differed by 0.02 eV on average (0.8% of the first layer's HSE06 gap).", "notes": ["In HSE06 these atoms have left their sites in the clean stack, by up to 1.8 Å: in charge +2, O193. The energies and levels of such a charge include that rearrangement.", "In HSE06's charge +2 two separate pairs of anions have bonded to each other (O88–O261 and O193–O237). A neutral interstitial makes one such peroxide, and the second takes the two holes. A level that makes it may be the stack's own, and the search reaches it beside only some defects.", "In HSE06's charge +2 the added atom has displaced one of the stack's own, which leaves O193 as the interstitial. ", "A cell of twice the area moves HSE06's energy of charge +2 by +0.19 eV, so the values aren't converged to better than that.", "The defect may have further levels in its own layer's wider gap, since a charge whose orbital lies in the bands of amorphous In₃GaZn₂O₈ can't be kept on it here.", "A level within about 1 eV of an edge of amorphous HfO₂ may be that of a carrier which the glass traps by itself, beside the defect."], "conventions": "Edges, levels and orbitals count from each functional's own valence edge of amorphous In₃GaZn₂O₈, where that layer comes nearest to the defect. A formation energy has the Fermi level there, and exchanges atoms with O₂ molecules. Atoms keep their numbers in the clean stack. The near atoms' places count from the defect's centre, with z across the layers. Each is at its periodic image nearest that, so a bond may cross the cell's edge. An IAO charge is an atom's charge in our DFT code's intrinsic atomic orbitals. A distortion includes any shift of whole layers against each other, which so small a cell can exaggerate.", "band_edges_eV": {"HSE06": {"amorphous In₃GaZn₂O₈": {"valence": 0.0, "conduction": 2.26}, "amorphous HfO₂": {"valence": -0.42, "conduction": 5.13}}, "HISS": {"amorphous In₃GaZn₂O₈": {"valence": 0.0, "conduction": 3.19}, "amorphous HfO₂": {"valence": -0.47, "conduction": 5.88}}, "TASK": {"amorphous In₃GaZn₂O₈": {"valence": 0.0, "conduction": 2.07}, "amorphous HfO₂": {"valence": -0.6, "conduction": 4.72}}, "r²SCAN": {"amorphous In₃GaZn₂O₈": {"valence": 0.0, "conduction": 1.18}, "amorphous HfO₂": {"valence": -0.52, "conduction": 3.92}}}, "lowest held charges as the Fermi level rises through the gap of amorphous In₃GaZn₂O₈": {"HSE06": ["+2", "+1", "0", "−2"], "HISS": ["+2", "+1", "0", "−2"], "TASK": ["+1", "0", "−2"], "r²SCAN": ["+1", "0", "−2"]}, "charge_transition_levels": [{"charges": "+2/+1", "eV": {"HSE06": 0.23, "HISS": 0.59, "TASK": -0.91, "r²SCAN": -0.67}, "against amorphous In₃GaZn₂O₈": {"in the gap": ["HSE06", "HISS"], "under the valence edge": ["TASK", "r²SCAN"]}, "in_HSE06": {"both_charges_can_be_the_lowest": true, "mass_weighted_distortion_angstrom_root_u": 19.7, "note": "The two charges differ in their bonds, so the distortion and any relaxation energy include that rebonding, which may have a barrier.", "from the edges of amorphous In₃GaZn₂O₈, eV": {"over_valence": 0.23, "under_conduction": 2.03}, "from the edges of amorphous HfO₂, eV": {"over_valence": 0.66, "under_conduction": 4.9}, "eV in a cell of twice the area": 0.08}}, {"charges": "+1/0", "eV": {"HSE06": 1.11, "HISS": 1.57, "TASK": 0.22, "r²SCAN": 0.2}, "against amorphous In₃GaZn₂O₈": {"in the gap": ["HSE06", "HISS", "TASK", "r²SCAN"]}, "in_HSE06": {"both_charges_can_be_the_lowest": true, "mass_weighted_distortion_angstrom_root_u": 7.1, "note": "The two charges differ in their bonds, so the distortion and any relaxation energy include that rebonding, which may have a barrier.", "from the edges of amorphous In₃GaZn₂O₈, eV": {"over_valence": 1.11, "under_conduction": 1.16}, "from the edges of amorphous HfO₂, eV": {"over_valence": 1.53, "under_conduction": 4.02}, "at the fixed atoms of charge +1": {"vertical_level_eV": 2.71, "relaxation_energy_eV": 1.61}, "at the fixed atoms of charge 0": {"vertical_level_eV": -0.34, "relaxation_energy_eV": 1.45}, "eV in a cell of twice the area": 1.04}}, {"charges": "0/−1", "eV": {"HSE06": 1.98, "HISS": 2.57, "TASK": 0.65, "r²SCAN": 0.81}, "against amorphous In₃GaZn₂O₈": {"in the gap": ["HSE06", "HISS", "TASK", "r²SCAN"]}, "in_HSE06": {"both_charges_can_be_the_lowest": false, "mass_weighted_distortion_angstrom_root_u": 11.0, "note": "The two charges differ in their bonds, so the distortion and any relaxation energy include that rebonding, which may have a barrier.", "from the edges of amorphous In₃GaZn₂O₈, eV": {"over_valence": 1.98, "under_conduction": 0.28}, "from the edges of amorphous HfO₂, eV": {"over_valence": 2.4, "under_conduction": 3.15}, "eV in a cell of twice the area": 1.98}}, {"charges": "0/−2", "eV": {"HSE06": 1.6, "HISS": 2.11, "TASK": 0.49, "r²SCAN": 0.63}, "against amorphous In₃GaZn₂O₈": {"in the gap": ["HSE06", "HISS", "TASK", "r²SCAN"]}, "in_HSE06": {"both_charges_can_be_the_lowest": true, "mass_weighted_distortion_angstrom_root_u": 14.6, "note": "The two charges differ in their bonds, so the distortion and any relaxation energy include that rebonding, which may have a barrier.", "from the edges of amorphous In₃GaZn₂O₈, eV": {"over_valence": 1.6, "under_conduction": 0.67}, "from the edges of amorphous HfO₂, eV": {"over_valence": 2.02, "under_conduction": 3.53}, "eV in a cell of twice the area": 1.53}}, {"charges": "−1/−2", "eV": {"HSE06": 1.22, "HISS": 1.66, "TASK": 0.33, "r²SCAN": 0.45}, "against amorphous In₃GaZn₂O₈": {"in the gap": ["HSE06", "HISS", "TASK", "r²SCAN"]}, "in_HSE06": {"both_charges_can_be_the_lowest": false, "mass_weighted_distortion_angstrom_root_u": 5.8, "note": "The two charges differ in their bonds, so the distortion and any relaxation energy include that rebonding, which may have a barrier.", "from the edges of amorphous In₃GaZn₂O₈, eV": {"over_valence": 1.22, "under_conduction": 1.05}, "from the edges of amorphous HfO₂, eV": {"over_valence": 1.64, "under_conduction": 3.91}, "at the fixed atoms of charge −1": {"vertical_level_eV": 2.82, "relaxation_energy_eV": 1.6}, "at the fixed atoms of charge −2": {"vertical_level_eV": -0.04, "relaxation_energy_eV": 1.26}, "eV in a cell of twice the area": 1.08}}], "U = E(q+1) + E(q−1) − 2E(q), in eV, by q": {"+1": {"HSE06": 0.87, "HISS": 0.98, "TASK": 1.13, "r²SCAN": 0.87}, "0": {"HSE06": 0.87, "HISS": 1.0, "TASK": 0.44, "r²SCAN": 0.61}, "−1": {"HSE06": -0.76, "HISS": -0.91, "TASK": -0.33, "r²SCAN": -0.36}}, "charge_states": [{"charge": "+2", "formation_energy_eV": {"HSE06": -0.63, "HISS": -1.5, "r²SCAN": 1.03}, "in_HSE06": {"net_spin_moment_mu_B": 0, "atoms": [{"atom": "O261", "bonds_angstrom": {"O88": 1.451, "Hf178": 2.272, "Zn57": 2.273, "Hf179": 2.376}, "bond_angles_degrees": [66.1, 97.3, 113.6, 114.8, 115.2, 129.2], "iao_charge": -0.51}, {"atom": "In5", "bonds_angstrom": {"O250": 2.027, "O105": 2.056, "O249": 2.072, "O191": 2.365, "O218": 2.451, "O260": 2.494}, "iao_charge": 1.18, "iao_charge_in_the_clean_stack": 1.2}, {"atom": "O195", "bonds_angstrom": {"In2": 2.166, "In15": 2.177, "Hf143": 2.239, "Hf144": 2.255}, "bond_angles_degrees": [86.2, 97.6, 100.3, 102.5, 118.2, 137.8], "iao_charge": -0.83, "iao_charge_in_the_clean_stack": -0.85}, {"atom": "O117", "bonds_angstrom": {"Hf174": 2.003, "Hf164": 2.018, "Zn57": 2.055}, "bond_angles_degrees": [101.6, 123.7, 134.0], "iao_charge": -0.88, "iao_charge_in_the_clean_stack": -0.9}, {"atom": "Hf178", "bonds_angstrom": {"O242": 1.936, "O137": 2.034, "O113": 2.093, "O88": 2.145, "O97": 2.183, "O261": 2.272, "O252": 2.353}, "iao_charge": 1.49, "iao_charge_in_the_clean_stack": 1.48}, {"atom": "O193", "bonds_angstrom": {"O237": 1.445, "Zn57": 2.151, "Hf144": 2.165}, "bond_angles_degrees": [68.9, 105.2, 109.3], "iao_charge": -0.53, "iao_charge_in_the_clean_stack": -0.89}, {"atom": "Hf179", "bonds_angstrom": {"O190": 2.068, "O128": 2.076, "O127": 2.102, "O187": 2.195, "O129": 2.255, "O140": 2.374, "O261": 2.376, "O97": 2.521}, "iao_charge": 1.57, "iao_charge_in_the_clean_stack": 1.58}], "new_bonds_angstrom": {"In5–O260": 2.49, "Zn57–O261": 2.27, "O88–O261": 1.45, "Hf144–O195": 2.25, "Hf178–O261": 2.27, "Hf179–O261": 2.38, "O193–O237": 1.45}, "broken_bonds_angstrom": {"In5–O195": 3.36, "O117–Hf178": 3.16, "Hf178–O193": 3.98, "Hf179–O193": 3.22}, "largest_move_of_a_host_atom_angstrom": {"within 5 Å": 1.85, "beyond": 0.6}, "localised_orbitals": [{"eV": -0.57, "spin": "both", "filling": 1.0, "share_on_the_near_atoms": 0.51, "largest_shares": {"O193": 0.34, "O237": 0.2}}], "included_correction_for_periodic_images_eV": 0.08, "near_atoms_angstrom": {"O109": [0.72, 0.7, 0.08], "Zn60": [-1.0, 1.43, -0.66], "Hf171": [1.6, -0.44, 1.41], "O255": [-1.29, 0.58, 2.42], "O193": [-0.47, -2.83, -0.19], "O190": [0.07, -1.85, 2.21], "O182": [2.46, -1.45, -0.65], "O72": [-2.72, 1.37, 0.14], "O259": [0.09, 2.26, -2.16], "O237": [-0.29, -2.69, -1.62], "O242": [-0.32, 3.12, 0.34], "Hf147": [1.45, 2.74, -0.63], "O82": [0.04, -0.57, -3.24], "In21": [-1.9, -1.34, -2.42], "O213": [-2.64, 0.61, -2.22], "In15": [1.65, -1.81, -2.55], "O214": [1.53, 0.53, 3.19], "O129": [2.72, -2.35, 2.0], "Zn57": [-2.5, -3.38, 0.23], "O252": [-1.5, 3.03, 2.95], "Hf179": [0.98, -3.68, 2.56], "Hf143": [3.29, -3.23, 0.12], "O128": [1.61, -4.32, 0.69], "Hf144": [0.43, -4.6, -1.05], "O195": [2.36, -3.74, -1.85], "O261": [-1.19, -4.31, 1.84], "Hf178": [-1.37, 4.53, 1.15], "O137": [-3.25, 3.75, 1.18], "O218": [1.63, -2.24, -4.58], "O140": [1.77, -2.49, 4.45], "O97": [0.44, 4.87, 2.31], "O250": [3.81, -1.05, -3.72], "O113": [-1.39, -5.47, -0.69], "O127": [0.0, -4.34, 4.3], "O117": [-3.9, -4.58, 1.14], "O88": [-1.89, -5.17, 2.78], "Hf164": [-3.79, -3.96, 3.06], "O187": [2.47, -4.99, 3.5], "In2": [2.35, -5.4, -3.24], "In5": [4.0, -2.85, -4.63], "Hf174": [-4.95, 4.81, 0.55], "O191": [5.43, -3.42, -2.83], "O249": [2.96, -4.58, -5.1], "O260": [3.22, -2.11, -6.88], "O105": [-5.42, -3.79, -5.56]}}, "change of HSE06's formation energy in a cell of twice the area, eV": 0.19, "higher_forms_without_the_electronic_search": {"HSE06": [{"eV_higher": 0.12, "net_spin_moment_mu_B": 0, "new_bonds_angstrom": {"In5–O260": 2.49, "O88–O261": 1.45, "O113–O193": 1.46, "Hf144–O195": 2.23, "Hf168–O261": 2.54, "Hf179–O261": 2.17}, "broken_bonds_angstrom": {"In5–O195": 3.36, "O117–Hf178": 3.42, "Hf179–O193": 3.62}}], "r²SCAN": [{"eV_higher": 0.07, "net_spin_moment_mu_B": 0, "new_bonds_angstrom": {"In5–O260": 2.43, "O88–O261": 1.48, "O113–O193": 1.51, "Hf144–O195": 2.24, "Hf168–O261": 2.52, "Hf179–O261": 2.17}, "broken_bonds_angstrom": {"In5–O195": 3.38, "O117–Hf178": 3.44, "Hf179–O193": 3.59}}, {"eV_higher": 0.14, "net_spin_moment_mu_B": 0, "new_bonds_angstrom": {"In5–O260": 2.45, "O88–O261": 1.45, "Hf144–O195": 2.37, "Hf179–O261": 2.37, "O193–O261": 1.48}, "broken_bonds_angstrom": {"In5–O195": 3.36, "O117–Hf178": 3.42, "Hf179–O193": 3.1}}, {"eV_higher": 0.19, "net_spin_moment_mu_B": 0, "new_bonds_angstrom": {"In5–O260": 2.38, "Zn51–O193": 2.2, "O88–O261": 1.49, "O113–O193": 1.5, "Hf144–O195": 2.26, "Hf178–O261": 2.24, "Hf179–O261": 2.47}, "broken_bonds_angstrom": {"In5–O195": 3.39, "Zn51–O113": 2.45, "O117–Hf178": 3.37, "Hf178–O193": 3.12, "Hf179–O193": 4.64}}, {"eV_higher": 0.24, "net_spin_moment_mu_B": 0, "new_bonds_angstrom": {"In21–O261": 2.49, "Zn60–O213": 2.18, "Zn60–O261": 2.06, "O109–O261": 1.35}, "broken_bonds_angstrom": {"Zn60–O109": 2.68}}, {"eV_higher": 0.28, "net_spin_moment_mu_B": 0, "new_bonds_angstrom": {"Zn60–O213": 2.19, "O109–O261": 1.37}, "broken_bonds_angstrom": {"Zn60–O109": 2.69}}, {"eV_higher": 0.88, "net_spin_moment_mu_B": 0, "new_bonds_angstrom": {"In5–O260": 2.45, "Zn57–O261": 2.2, "O88–O261": 1.5, "Hf144–O195": 2.37, "O193–O261": 1.4}, "broken_bonds_angstrom": {"In5–O195": 3.36, "Zn57–O193": 3.08, "O97–Hf179": 2.86, "O117–Hf178": 3.55}}, {"eV_higher": 1.12, "net_spin_moment_mu_B": 0, "new_bonds_angstrom": {"In5–O260": 2.41, "Zn57–O261": 2.02, "Hf144–O195": 2.39, "Hf144–O261": 2.46, "O193–O261": 1.34}, "broken_bonds_angstrom": {"In5–O195": 3.38, "Zn57–O193": 2.85, "O117–Hf178": 3.25}}]}}, {"charge": "+1", "formation_energy_eV": {"HSE06": -0.4, "HISS": -0.92, "r²SCAN": 0.35}, "in_HSE06": {"net_spin_moment_mu_B": 1, "atoms": [{"atom": "O261", "bonds_angstrom": {"O109": 1.3, "Zn60": 2.121}, "bond_angles_degrees": [102.6], "iao_charge": -0.27}, {"atom": "O109", "bonds_angstrom": {"O261": 1.3, "Hf171": 2.202, "Hf147": 2.574}, "bond_angles_degrees": [113.9, 116.5, 129.2], "iao_charge": -0.25, "iao_charge_in_the_clean_stack": -0.95}, {"atom": "Zn60", "bonds_angstrom": {"O72": 1.898, "O259": 1.932, "O242": 2.086, "O261": 2.121, "O213": 2.218}, "iao_charge": 1.52, "iao_charge_in_the_clean_stack": 1.52}], "new_bonds_angstrom": {"Zn60–O213": 2.22, "Zn60–O261": 2.12, "O109–O261": 1.3}, "broken_bonds_angstrom": {"Zn60–O109": 2.72}, "largest_move_of_a_host_atom_angstrom": {"within 5 Å": 0.65, "beyond": 0.12}, "hirshfeld_spins": {"O261": 0.54, "O109": 0.39}, "hyperfine_couplings_MHz": [{"atom": "O261", "isotope": "O-17", "isotropic": -52.8, "principal_values": [-253.2, 45.7, 49.2]}, {"atom": "O109", "isotope": "O-17", "isotropic": -42.1, "principal_values": [-191.0, 30.3, 34.5]}, {"atom": "Hf171", "isotope": "Hf-177", "isotropic": -7.6, "principal_values": [-8.3, -7.7, -6.7]}, {"atom": "O72", "isotope": "O-17", "isotropic": -3.5, "principal_values": [-6.9, -1.9, -1.9]}], "localised_orbitals": [{"eV": 2.28, "spin": "down", "filling": 0.0, "share_on_the_near_atoms": 0.95, "largest_shares": {"O261": 0.5, "O109": 0.37}}], "included_correction_for_periodic_images_eV": 0.06, "near_atoms_angstrom": {"O261": [-0.32, 0.13, -0.28], "O109": [0.81, 0.61, 0.15], "Zn60": [-1.31, 1.87, -0.99], "Hf171": [1.81, -0.67, 1.64], "O255": [-1.23, 0.52, 2.41], "O190": [0.11, -1.94, 2.17], "O182": [2.5, -1.44, -0.62], "In21": [-1.59, -1.34, -2.17], "O237": [-0.03, -2.69, -1.46], "O72": [-2.79, 1.41, 0.11], "O242": [-0.33, 3.17, 0.32], "O259": [0.13, 2.39, -2.17], "O82": [0.08, -0.49, -3.21], "Hf147": [1.44, 2.97, -0.64], "O213": [-2.64, 0.62, -2.24], "In15": [1.61, -1.86, -2.52], "O214": [1.61, 0.41, 3.29]}}, "change of HSE06's formation energy in a cell of twice the area, eV": 0.05, "higher_forms_without_the_electronic_search": {"HSE06": [{"eV_higher": 0.08, "net_spin_moment_mu_B": 1, "new_bonds_angstrom": {"Zn60–O213": 2.26, "O109–O261": 1.31}, "broken_bonds_angstrom": {"Zn60–O109": 2.76}}], "r²SCAN": [{"eV_higher": 0.05, "net_spin_moment_mu_B": 1, "new_bonds_angstrom": {"Zn60–O213": 2.24, "O109–O261": 1.33}, "broken_bonds_angstrom": {"Zn60–O109": 2.74}}, {"eV_higher": 0.65, "net_spin_moment_mu_B": 1, "new_bonds_angstrom": {"In21–O261": 2.33, "Zn57–O113": 2.23, "Zn60–O213": 2.24, "Hf144–O242": 2.11, "O237–O261": 1.33}, "broken_bonds_angstrom": {"In21–O237": 2.93, "Zn60–O242": 2.9}}, {"eV_higher": 0.75, "net_spin_moment_mu_B": 1, "new_bonds_angstrom": {"In5–O260": 2.36, "In21–O261": 2.25, "Hf144–O195": 2.4, "O237–O261": 1.34}, "broken_bonds_angstrom": {"In5–O195": 3.48, "In21–O237": 2.76}}, {"eV_higher": 0.85, "net_spin_moment_mu_B": 1, "new_bonds_angstrom": {"In5–O260": 2.45, "Hf144–O195": 2.4, "Hf168–O261": 2.54, "Hf179–O261": 2.2, "O193–O261": 1.43}, "broken_bonds_angstrom": {"In5–O195": 3.35, "O117–Hf178": 3.16, "Hf179–O193": 3.0}}, {"eV_higher": 1.08, "net_spin_moment_mu_B": 1, "new_bonds_angstrom": {"In5–O260": 2.49, "O88–O261": 1.48, "Hf144–O195": 2.41, "Hf168–O261": 2.44, "Hf179–O261": 2.15}, "broken_bonds_angstrom": {"In5–O195": 3.3, "O117–Hf178": 3.4, "Hf179–O193": 3.35}}, {"eV_higher": 1.11, "net_spin_moment_mu_B": 1, "new_bonds_angstrom": {"In5–O260": 2.44, "Zn57–O261": 1.99, "Hf144–O195": 2.44, "Hf144–O261": 2.22, "O193–O261": 1.41}, "broken_bonds_angstrom": {"In5–O195": 3.33, "Zn57–O193": 2.7}}, {"eV_higher": 1.25, "net_spin_moment_mu_B": 1, "new_bonds_angstrom": {"In5–O260": 2.44, "Zn57–O261": 2.04, "Hf144–O195": 2.35, "Hf168–O261": 2.51, "O193–O261": 1.32}, "broken_bonds_angstrom": {"In5–O195": 3.38, "Zn57–O193": 2.98, "O117–Hf178": 3.16}}]}}, {"charge": "0", "formation_energy_eV": {"HSE06": 0.71, "HISS": 0.65, "r²SCAN": 0.55}, "in_HSE06": {"net_spin_moment_mu_B": 0, "atoms": [{"atom": "O261", "bonds_angstrom": {"O109": 1.448, "Zn60": 2.117, "Hf171": 2.213}, "bond_angles_degrees": [64.3, 89.1, 144.0], "iao_charge": -0.55}, {"atom": "Zn60", "bonds_angstrom": {"O72": 1.883, "O259": 1.969, "O242": 2.083, "O261": 2.117}, "bond_angles_degrees": [82.1, 99.2, 99.7, 100.1, 102.1, 157.4], "iao_charge": 1.53, "iao_charge_in_the_clean_stack": 1.52}, {"atom": "O109", "bonds_angstrom": {"O261": 1.448, "Hf171": 2.054, "Hf147": 2.226}, "bond_angles_degrees": [76.2, 130.8, 143.7], "iao_charge": -0.45, "iao_charge_in_the_clean_stack": -0.95}], "new_bonds_angstrom": {"Zn60–O261": 2.12, "O109–O261": 1.45, "Hf171–O261": 2.21}, "broken_bonds_angstrom": {"Zn60–O109": 2.55}, "largest_move_of_a_host_atom_angstrom": {"within 5 Å": 0.47, "beyond": 0.08}, "localised_orbitals": [{"eV": -0.01, "spin": "both", "filling": 1.0, "share_on_the_near_atoms": 0.9, "largest_shares": {"O261": 0.43, "O109": 0.35}}], "included_correction_for_periodic_images_eV": 0.0, "near_atoms_angstrom": {"O261": [0.0, 0.0, 0.0], "O109": [1.2, 0.81, -0.05], "Zn60": [-1.1, 1.63, -0.79], "Hf171": [1.6, -0.56, 1.43], "O255": [-1.31, 0.51, 2.44], "O190": [0.02, -1.96, 2.19], "In21": [-1.53, -1.36, -2.12], "O182": [2.54, -1.45, -0.67], "O72": [-2.73, 1.38, 0.12], "O237": [0.01, -2.73, -1.47], "O259": [0.14, 2.34, -2.15], "O242": [-0.28, 3.17, 0.35], "O82": [0.1, -0.5, -3.22], "Hf147": [1.49, 2.94, -0.65], "O213": [-2.59, 0.57, -2.21], "In15": [1.63, -1.86, -2.53], "O214": [1.52, 0.46, 3.18]}}, "change of HSE06's formation energy in a cell of twice the area, eV": -0.02, "higher_forms_without_the_electronic_search": {"HSE06": [{"eV_higher": 0.16, "net_spin_moment_mu_B": 0, "new_bonds_angstrom": {"O109–O261": 1.47, "Hf171–O261": 2.11}}], "r²SCAN": [{"eV_higher": 0.13, "net_spin_moment_mu_B": 0, "new_bonds_angstrom": {"O109–O261": 1.5, "Hf171–O261": 2.13}}, {"eV_higher": 0.23, "net_spin_moment_mu_B": 0, "new_bonds_angstrom": {"Zn57–O113": 2.17, "Zn60–O213": 2.08, "Zn60–O261": 2.07, "O109–O261": 1.5, "Hf144–O242": 2.36, "Hf171–O261": 2.16}, "broken_bonds_angstrom": {"Zn60–O109": 2.48, "Zn60–O242": 3.05}}, {"eV_higher": 0.48, "net_spin_moment_mu_B": 0, "new_bonds_angstrom": {"Hf171–O261": 2.14, "O190–O261": 1.48}}, {"eV_higher": 0.52, "net_spin_moment_mu_B": 0, "new_bonds_angstrom": {"In21–O261": 2.14, "O237–O261": 1.49}, "broken_bonds_angstrom": {"In21–O237": 2.51}}, {"eV_higher": 0.81, "net_spin_moment_mu_B": 0, "new_bonds_angstrom": {"In5–O260": 2.48, "Hf144–O195": 2.44, "Hf168–O261": 2.3, "Hf179–O261": 2.14, "O193–O261": 1.46}, "broken_bonds_angstrom": {"In5–O195": 3.33, "Hf179–O193": 2.95}}, {"eV_higher": 0.86, "net_spin_moment_mu_B": 0, "new_bonds_angstrom": {"In5–O260": 2.46, "Zn57–O261": 1.95, "Hf144–O195": 2.37, "Hf164–O261": 2.76, "Hf168–O261": 2.29, "O193–O261": 1.44}, "broken_bonds_angstrom": {"In5–O195": 3.38, "Zn57–O193": 2.9}}, {"eV_higher": 0.87, "net_spin_moment_mu_B": 2, "new_bonds_angstrom": {"In21–O261": 2.29, "Zn60–O261": 2.02, "Hf144–O242": 2.39, "Hf171–O261": 2.2}, "broken_bonds_angstrom": {"Zn60–O242": 3.11}}]}}, {"charge": "−1", "formation_energy_eV": {"HSE06": 2.69, "HISS": 3.22, "r²SCAN": 1.36}, "in_HSE06": {"net_spin_moment_mu_B": 1, "atoms": [{"atom": "O261", "bonds_angstrom": {"Zn60": 2.063, "Hf171": 2.183, "In21": 2.314}, "bond_angles_degrees": [86.9, 113.0, 157.6], "iao_charge": -0.7}, {"atom": "O109", "bonds_angstrom": {"Hf171": 2.03, "Zn60": 2.075, "Hf147": 2.124}, "bond_angles_degrees": [91.2, 119.3, 138.8], "iao_charge": -0.77, "iao_charge_in_the_clean_stack": -0.95}, {"atom": "Zn60", "bonds_angstrom": {"O72": 1.904, "O259": 1.996, "O261": 2.063, "O109": 2.075, "O213": 2.285}, "iao_charge": 1.54, "iao_charge_in_the_clean_stack": 1.52}, {"atom": "O242", "bonds_angstrom": {"Hf178": 2.019, "Hf147": 2.049, "Hf144": 2.287}, "bond_angles_degrees": [89.9, 102.8, 165.8], "iao_charge": -0.79, "iao_charge_in_the_clean_stack": -0.89}], "new_bonds_angstrom": {"In21–O261": 2.31, "Zn57–O113": 2.17, "Zn60–O213": 2.28, "Zn60–O261": 2.06, "Hf144–O242": 2.29, "Hf171–O261": 2.18}, "broken_bonds_angstrom": {"Zn60–O242": 3.05}, "largest_move_of_a_host_atom_angstrom": {"within 5 Å": 0.87, "beyond": 0.36}, "hirshfeld_spins": {"O261": 0.6, "O109": 0.31}, "hyperfine_couplings_MHz": [{"atom": "O261", "isotope": "O-17", "isotropic": -46.1, "principal_values": [-249.3, 54.1, 56.9]}, {"atom": "O109", "isotope": "O-17", "isotropic": -61.5, "principal_values": [-173.6, -5.7, -5.1]}, {"atom": "In21", "isotope": "In-115", "isotropic": -74.4, "principal_values": [-79.1, -77.7, -66.4]}, {"atom": "Zn60", "isotope": "Zn-67", "isotropic": -48.4, "principal_values": [-52.8, -48.8, -43.7]}], "localised_orbitals": [{"eV": 2.63, "spin": "down", "filling": 0.0, "share_on_the_near_atoms": 0.92, "largest_shares": {"O261": 0.52, "O109": 0.28}}], "included_correction_for_periodic_images_eV": 0.04, "near_atoms_angstrom": {"O261": [-0.18, -0.57, -0.22], "O109": [0.75, 1.31, 0.43], "Zn60": [-0.94, 1.27, -0.77], "Hf171": [1.43, -0.42, 1.25], "O255": [-1.31, 0.49, 2.39], "In21": [-1.41, -1.45, -1.97], "O190": [0.06, -1.92, 2.18], "O182": [2.48, -1.41, -0.61], "O72": [-2.63, 1.52, 0.07], "O259": [0.14, 2.32, -2.08], "O82": [0.14, -0.55, -3.18], "O237": [0.08, -2.97, -1.45], "Hf147": [1.52, 2.98, -0.63], "O213": [-2.57, 0.51, -2.18], "O214": [1.5, 0.45, 3.16], "In15": [1.61, -1.97, -2.47], "O242": [-0.05, 4.05, 0.12], "Hf144": [0.25, -4.89, -0.82], "Hf178": [-1.57, 4.78, 1.24]}}, "change of HSE06's formation energy in a cell of twice the area, eV": -0.01, "higher_forms_without_the_electronic_search": {"r²SCAN": [{"eV_higher": 0.23, "net_spin_moment_mu_B": 1, "new_bonds_angstrom": {"In21–O261": 2.11, "Zn60–O261": 2.02}}]}}, {"charge": "−2", "formation_energy_eV": {"HSE06": 3.9, "HISS": 4.87, "r²SCAN": 1.81}, "in_HSE06": {"net_spin_moment_mu_B": 0, "atoms": [{"atom": "O261", "bonds_angstrom": {"Zn60": 1.955, "Hf171": 2.078, "In21": 2.115}, "bond_angles_degrees": [95.8, 102.5, 160.4], "iao_charge": -0.98}, {"atom": "Zn60", "bonds_angstrom": {"O72": 1.914, "O261": 1.955, "O259": 2.016, "O109": 2.085}, "bond_angles_degrees": [77.7, 88.1, 108.5, 115.6, 117.9, 132.7], "iao_charge": 1.53, "iao_charge_in_the_clean_stack": 1.52}, {"atom": "O242", "bonds_angstrom": {"Hf178": 2.017, "Hf147": 2.067, "Hf144": 2.214}, "bond_angles_degrees": [91.5, 103.9, 162.7], "iao_charge": -0.78, "iao_charge_in_the_clean_stack": -0.89}, {"atom": "O129", "bonds_angstrom": {"Hf143": 2.108, "Hf159": 2.167, "Hf179": 2.305}, "bond_angles_degrees": [100.1, 112.3, 140.6], "iao_charge": -0.82, "iao_charge_in_the_clean_stack": -0.86}, {"atom": "Hf171", "bonds_angstrom": {"O109": 1.97, "O261": 2.078, "O214": 2.181, "O136": 2.183, "O190": 2.276, "O182": 2.386}, "iao_charge": 1.6, "iao_charge_in_the_clean_stack": 1.59}], "new_bonds_angstrom": {"In21–O261": 2.12, "Zn57–O113": 2.14, "Zn60–O261": 1.95, "Hf144–O242": 2.21, "Hf171–O261": 2.08}, "broken_bonds_angstrom": {"Zn60–O242": 3.03, "O129–Hf171": 3.04}, "largest_move_of_a_host_atom_angstrom": {"within 5 Å": 1.0, "beyond": 0.4}, "localised_orbitals": [{"eV": -0.08, "spin": "both", "filling": 1.0, "share_on_the_near_atoms": 0.56, "largest_shares": {"O261": 0.34, "O218": 0.07, "O242": 0.06, "O82": 0.05}}, {"eV": 0.3, "spin": "both", "filling": 1.0, "share_on_the_near_atoms": 0.83, "largest_shares": {"O261": 0.34, "O109": 0.23, "O237": 0.12, "Zn60": 0.07}}], "included_correction_for_periodic_images_eV": 0.18, "near_atoms_angstrom": {"O261": [-0.23, -0.52, -0.31], "Zn60": [-0.86, 1.3, -0.64], "Hf171": [1.24, -0.23, 1.13], "O109": [0.75, 1.61, 0.65], "In21": [-1.35, -1.42, -1.87], "O255": [-1.27, 0.45, 2.36], "O182": [2.46, -1.41, -0.56], "O190": [0.11, -1.91, 2.17], "O72": [-2.62, 1.47, 0.07], "O259": [0.16, 2.33, -2.05], "O82": [0.15, -0.54, -3.2], "O237": [0.12, -3.01, -1.5], "Hf147": [1.55, 3.02, -0.6], "O136": [3.26, 0.59, 0.96], "O213": [-2.68, 0.5, -2.22], "In15": [1.63, -1.95, -2.47], "O214": [1.49, 0.45, 3.19], "O242": [-0.05, 4.13, 0.09], "O129": [2.89, -2.59, 2.11], "Hf179": [0.93, -3.77, 2.4], "Hf143": [3.4, -3.18, 0.15], "Hf144": [0.26, -4.88, -0.83], "Hf178": [-1.56, 4.83, 1.22], "Hf159": [3.82, -2.08, 4.0]}}, "change of HSE06's formation energy in a cell of twice the area, eV": -0.15, "higher_forms_without_the_electronic_search": {"r²SCAN": [{"eV_higher": 0.24, "net_spin_moment_mu_B": 0, "new_bonds_angstrom": {"In21–O261": 2.11, "Zn60–O261": 1.94, "O92–Hf180": 2.41, "O136–Hf146": 2.29, "Hf142–O199": 2.32, "Hf144–O242": 2.32, "Hf171–O261": 2.05}, "broken_bonds_angstrom": {"Zn60–O242": 3.13, "O136–Hf171": 3.24, "Hf159–O199": 3.7, "Hf173–O229": 3.16}}]}}], "to_add_to_HSE06's_formation_energies_eV": {"with O from amorphous HfO₂ that is in equilibrium with the element Hf": 5.2}, "agreement_of_the_functionals": {"formation_energies_of_one_sign": "3 of 5"}, "run_times": ["r²SCAN relaxation in our DFT code, 24 runs (260 to 261 atoms): 135 to 1,285 s each on 16 vCPUs (AMD EPYC, AMD EPYC 9755, Intel Xeon, Intel Xeon Platinum 8488C).", "search of the defect's forms with the learned potential PET-MAD, 2 runs (261 atoms): 508 to 573 s each on 16 vCPUs (AMD EPYC).", "r²SCAN single point with a search for lower states in our DFT code, 7 runs (260 to 261 atoms): 189 to 393 s each on 32 vCPUs (AMD EPYC, AMD EPYC 9755, Intel Xeon).", "r²SCAN rough single points on the proposed forms in our DFT code, 5 runs (261 atoms): 50 to 399 s each on 16 vCPUs (AMD EPYC, Intel Xeon).", "r²SCAN relaxation in our DFT code, 17 runs (261 atoms): 15 to 40 s each on one H100.", "relaxations with a learned potential, and not DFT, 10 runs (261 atoms): 8 to 17 s each on one shared H100.", "HSE06 relaxation in our DFT code (260 atoms): 35 s on one H200.", "HSE06 single point with a search for lower states in our DFT code, 10 runs (260 to 261 atoms): 1,199 to 6,007 s each on 32 vCPUs (AMD EPYC, Intel Xeon).", "HSE06 relaxation in our DFT code, 14 runs (261 to 521 atoms): 23 to 218 s each on one H100.", "HISS single point with a search for lower states in our DFT code, 6 runs (260 to 261 atoms): 1,454 to 3,800 s each on 32 vCPUs (AMD EPYC, Intel Xeon).", "TASK single point with a search for lower states in our DFT code, 6 runs (260 to 261 atoms): 177 to 446 s each on 32 vCPUs (AMD EPYC, Intel Xeon)."]}